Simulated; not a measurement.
{"formula": "La6Co2C", "space_group": "C2/m", "property": "a calculation that gave no result", "of": {"calculation": "the spins' linear response", "settings": {"transition": "Curie", "functional": "r2SCAN"}}, "method": {"name": "the spins' linear response, for the crystal as relaxed in r²SCAN+rVV10", "program": "dft"}, "notes": ["The remaining notes are on the crystal's structure and ground state.", "r²SCAN puts the magnetic metals Cr, Fe and Co too low in energy beside many of their compounds, so one that has been made can seem unstable, most of all where that element is among its competing phases."], "caution": "The crystal's structure or ground state is in some doubt; see the notes after the results.", "structure": {"cell": {"a": 16.956, "b": 3.934, "c": 7.969, "beta": 102.82}, "sites": [["La", "4i", 0.1512, 0, 0.0485], ["La", "4i", 0.1775, 0, 0.5786], ["La", "4i", 0.4847, 0, 0.7622], ["Co", "4i", 0.3346, 0, 0.6932], ["C", "2a", 0, 0, 0]], "relaxed_in": "r²SCAN+rVV10", "starting_structure": "a calculated one from the Alexandria database"}, "ground_state": {"method": "r²SCAN+rVV10", "program": "dft", "energy_above_hull_meV_per_atom": 87, "magnetic_order": "ferromagnetic", "kind_of_order_is_decided_in_this_method": false}, "notes_on_the_results": {"notes": ["The calculation in r²SCAN gave no ordering temperature. In this calculation the moments die, so there is nothing to couple.", "The remaining notes are on the crystal's structure and ground state.", "The crystal's strongest bonds, judged by their lengths, formed layers before its relaxation, and now form a three-dimensional network.", "The magnetic order is undecided, since no order with opposed spins was tried. DFT often gives a metal weak moments that the real one lacks, so this one's may not be real."]}, "run_times": {"this_calculation": ["r²SCAN single point (9 atoms, 80 k-points, spin-polarised, light settings): 25 s on 4 vCPUs (AMD EPYC)."]}}